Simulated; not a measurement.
{"formula": "FeZrF6", "space_group": "Immm", "property": "electric field gradients and quadrupole couplings", "method": {"name": "r²SCAN+U (U = 2.5 eV on Fe)", "program": "dft", "known_error": "In our tests on 74 crystals, none a known magnet or with a U, 83 quadrupole couplings lay typically 10% from the measured ones, but small ones can be far off, and in four salts with nearly degenerate d orbitals Fe's Mössbauer splittings were mostly 1.6 to 3 times too large."}, "notes": ["The gradients are for atoms at rest. Vzz is the tensor's principal value of largest size. A coupling is the size of eQVzz/h, for the isotope's tabulated quadrupole moment Q (Stone, IAEA, INDC(NDS)-0833, 2021). A site's number counts its element's sites in the structure's order.", "The gradients are those of the magnetic state, whose order, uneven filling of the orbitals or slight distortion can give a site a gradient or an asymmetry that the structure's symmetry forbids. Where it makes a site's atoms differ, the largest is given. An NQR line leaves out the hyperfine field of that order, which would split it.", "The remaining notes are on the crystal's structure and ground state.", "In our tests on five chlorides and bromides, the gap in r²SCAN with a U was up to 1.5 eV too narrow. We have tested no fluoride, whose gap may be several eV too narrow.", "r²SCAN+U can choose the wrong magnetic order, or give one to a crystal that really has none.", "With a U, an order of the d orbitals can distort a crystal far more than it really does."], "caution": "The crystal's structure or ground state is in some doubt; see the notes after the results.", "values": {"sites": {"Fe": {"Vzz_1e21_V_per_m2": 20.9, "asymmetry": 0.05}, "Zr": {"Vzz_1e21_V_per_m2": -1.47, "asymmetry": 0.03, "Vzz_axis": "along c (towards a neighbouring F)", "isotope": "91Zr", "quadrupole_coupling_size_MHz": 6.24, "highest_NQR_line_MHz": 1.87}, "F1": {"Vzz_1e21_V_per_m2": 6.45, "asymmetry": 0.1}, "F2": {"Vzz_1e21_V_per_m2": 6.91, "asymmetry": 0.08}}}, "structure": {"cell": {"a": 5.681, "b": 5.828, "c": 8.191}, "sites": [["Fe", "2a", 0, 0, 0], ["Zr", "2c", 0.5, 0.5, 0], ["F", "4i", 0, 0, 0.255], ["F", "8n", 0.2492, 0.2553, 0]], "relaxed_in": "r²SCAN+U (U = 2.5 eV on Fe)", "starting_structure": "a calculated one from the Materials Project"}, "ground_state": {"method": "r²SCAN+U", "program": "dft", "energy_above_hull_meV_per_atom": 22, "magnetic_order": "antiferromagnetic"}, "notes_on_the_results": {"notes": ["The remaining notes are on the crystal's structure and ground state.", "The crystal's relaxation began in space group Fm-3m with 8 atoms in the primitive cell, and didn't keep that symmetry.", "The electrons with a U may settle in several states, and this is the lowest that a search found in this cell."]}, "run_times": {"this_property": ["r²SCAN+U single point with electric field gradients (16 atoms, 192 k-points, spin-polarised): 28 s on 16 vCPUs (AMD EPYC)."]}}